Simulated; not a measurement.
{"step": "CH3O* → CH3* + O*", "face": "ε-TaN(10-11)", "about": "Part of a network of reactions for the thermal atomic layer deposition of TaN on itself. The slab was cut from the crystal at rev-vdW-DF2's lattice (a = 5.210, c = 2.913 Å), and is 9.2 Å thick, with its lowest 58% of atoms held and N outermost. In rev-vdW-DF2 it had the lowest surface energy of 12 endings with the film's own formula, of 4 low-index faces that aren't polar, each in its smallest cell. In rev-vdW-DF2's tests of this slab with Cl, CO and an adatom, a finer k-mesh than the energies' moved an energy of adsorption by up to 0.02 eV (0.7%), a wider cell (where the site was the same) by 0.006 eV (0.3%), and more held layers by 0.03 eV (1.1%), where the percentages are of those energies' mean size. Vibrations are taken on a rigid slab, so by the reduced mass the stretch of a bond to one of its N, other than H's, can be a quarter or more too low. The film is taken to be this form of the crystal, though it may grow in another, or be amorphous.", "method": "Plane-wave PAW DFT in our DFT code. rev-vdW-DF2 made the structures and vibrations, from starts that learned potentials proposed, and r²SCAN+rVV10, optB88-vdW and RPBE are single points on those structures. optB88-vdW is close kin to rev-vdW-DF2, so their agreement shows little, and RPBE has no dispersion, so it binds large fragments too weakly. A star marks what is adsorbed. Each fragment is alone in its cell on a clean face, where a film that grows is crowded and rough. Energies are electronic, with no zero-point energy unless they say so. The slab is Ta48N48, with its lowest 56 atoms held, in a cell of 1.12 nm² by 25 Å, with a dipole correction. Its k-mesh is 2×2 shifted for structures and 3×3 shifted for energies, which are extrapolated from a Gaussian smearing of 0.2 eV. Each energy had a search for lower electronic states. rev-vdW-DF2's also tested for a magnet, and the other methods have spin only where it found one. Wavenumbers are with the slab held still, so by the reduced mass the stretch of a bond to one of its atoms is too low, by up to about half where that atom is much the lighter. Reactants and products are each at their lowest found, and apart, from runs that aren't among those timed here. Atoms count as bonded within 1.22 times the sum of their covalent radii plus 0.1 Å, and hollows of different stacking aren't told apart.", "search": "The learned potential PET-MAD began 18 scans and 40 guesses with the bonds half made, and refined the lowest, which it also tried at 24 other places. Another learned potential climbed from 32 copies of the lowest tops. DFT tried 3 of the lowest paths, and a lower one may exist. Moves between sites and conformers are taken to be faster than the step. One calculator jumped between all these structures, which is the likely cause of any warning on its trajectory's energy.", "known_errors": ["Against 15 barriers of small molecules on Ru, Rh, Ir and NiAl, derived from measurements (three are those of functionals that match molecular beams, one of them RPBE), the mean absolute error was 0.41 eV (46% of the mean size) in rev-vdW-DF2, 0.50 (55%) in r²SCAN+rVV10, 0.35 (39%) in optB88-vdW and 0.16 (18%) in RPBE. On average rev-vdW-DF2 put the 7 from the gas 0.56 eV (77%) too low, the 5 splittings on the surface 0.29 eV (31%) too low and the 3 recombinations 0.28 eV (22%) too high. In rev-vdW-DF2, 29 differences between them of over 0.2 eV (0.87 on average) were 58% off, and 86% had the right sign. So rev-vdW-DF2 missed our pass mark (0.2 eV and 25%, with differences under 50% off and 85% right in sign). RPBE met it. Trends between faces are barely tested. No measured case had a halogen, a precursor or a large ligand, or was on Mo or a silicide.", "A random 162 steps were searched again on PET-MAD alone, about three times as hard and from another seed. In rev-vdW-DF2 its top was over 0.1 eV lower (about 14% of a typical barrier) in 24, and that much higher in 11. Only 10 of the lower ones were converged saddles that lead to the products, and those were at most 0.5 eV lower.", "As a test of the program alone, VASP made r²SCAN+rVV10 single points on the same structures for 1099 steps of smaller fragments without spin. Its barriers differed from our DFT code's by a mean 0.004 eV (0.6% of their mean size), and by at most 0.03."], "outcome": "The top is a saddle that was converged on DFT's forces, with a negative curvature along its mode. DFT relaxations from its two sides gave the structures before and after it. Those could stop at 0.05 eV/Å, so either may be a shelf and no true minimum.", "top_above_the_reactants_eV": {"rev-vdW-DF2": 1.27, "r²SCAN+rVV10": 1.37, "optB88-vdW": 1.24, "RPBE": 1.2, "range": "0.17 eV, 13% of their mean size (0.13 eV without RPBE)"}, "reaction_energy_eV": {"rev-vdW-DF2": -1.42, "r²SCAN+rVV10": -1.59, "optB88-vdW": -1.49, "RPBE": -1.55, "range": "0.17 eV, 11% of their mean size (0.17 eV without RPBE)", "signs": "agree"}, "rates": {"about": "By transition-state theory, at kT/h over the highest in free energy of the top and the two sides, with no tunnelling, diffusion or count of equivalent paths. Where two fragments meet, a constant is per site, and is to be multiplied by both coverages. The adsorbate's atoms vibrate harmonically on a rigid slab, with imaginary modes and those under 50 cm⁻¹ raised to that, which understates the entropy of what is loosely bound.", "°C": [200, 300, 400], "forward": {"rev-vdW-DF2_zero_point_change_to_the_top_eV": -0.12, "rev-vdW-DF2_prefactor_over_the_top_at_300_°C_per_s": "4.5e+12", "log10_rate_constant_per_s": {"rev-vdW-DF2": [0.4, 2.6, 4.2], "r²SCAN+rVV10": [-0.7, 1.7, 3.4], "optB88-vdW": [0.7, 2.8, 4.3], "RPBE": [1.1, 3.2, 4.6], "range": [1.8, 1.5, 1.2], "range_without_RPBE": [1.4, 1.1, 0.9]}}, "backward": {"rev-vdW-DF2_zero_point_change_to_the_top_eV": 0.0, "rev-vdW-DF2_prefactor_over_the_top_at_300_°C_per_s": "3.6e+12", "log10_rate_constant_per_s": {"rev-vdW-DF2": [-16.1, -11.1, -7.5], "r²SCAN+rVV10": [-19.0, -13.5, -9.6], "optB88-vdW": [-16.6, -11.5, -7.9], "RPBE": [-16.9, -11.7, -8.1], "range": [2.9, 2.4, 2.1], "range_without_RPBE": [2.9, 2.4, 2.1]}}}, "in_rev-vdW-DF2": {"apart": {"CH3O*": "O to 2 Ta", "CH3*": "C to 1 Ta", "O*": "O to 2 Ta"}, "along_the_path": {"before": {"eV_against_the_top_on_the_structures_mesh": -1.18, "parting_C1–O5_Å": 1.44, "bonded": "O to 2 Ta"}, "top": {"eV_against_the_top_on_the_structures_mesh": 0.0, "parting_C1–O5_Å": 1.88, "bonded": "C to 1 Ta; H to 1 Ta; O to 2 Ta"}, "after": {"eV_against_the_top_on_the_structures_mesh": -1.79, "parting_C1–O5_Å": 2.78, "bonded": "C to 1 Ta; O to 3 Ta"}}, "at_the_top": {"bonds_to_the_slab_Å": {"C1–Ta(s)": [2.42], "H4–Ta(s)": [2.26], "O5–Ta(s)": [2.05, 2.21]}, "own_bonds_Å": {"C1–H2": 1.09, "C1–H3": 1.09, "C1–H4": 1.13}, "bader_charge_e": -0.91, "bader_charges_e": {"C1": -0.08, "H2": 0.09, "H3": 0.07, "H4": 0.01, "O5": -0.99}, "work_function_eV": {"clean": 4.28, "with_it": 4.06}, "d_band_centre_of_the_bonded_atoms_when_clean_eV": 0.88, "largest_move_of_a_slab_atom_Å": 0.18, "wavenumbers_cm-1": "624i 121 172 262 273 294 483 762 805 1126 1308 1389 2616 3064 3163", "structure_Å": "C1 0.00 0.00 1.75; H2 -1.08 -0.11 1.84; H3 0.60 -0.33 2.60; H4 0.25 1.06 1.46; O5 0.34 -1.48 0.65; Ta(s) 0.97 0.12 -0.46; Ta(s) -1.06 -2.42 -0.78"}}, "run_times": ["a search for a fragment's poses with the learned potential PET-MAD (101 atoms): 233 s on 16 vCPUs (AMD EPYC).", "a search for a step's saddles with the learned potential PET-MAD (101 atoms): 1,910 s on 16 vCPUs (Intel Xeon).", "rev-vdW-DF2 search for a saddle and its ends in our DFT code, with the learned potential PET-MAD choosing the steps, 2 runs (101 atoms): 940 to 1,770 s each on 16 vCPUs (Intel Xeon).", "rev-vdW-DF2 relaxation of a slab in our DFT code (96 atoms): 72 s on 16 vCPUs (AMD EPYC).", "rev-vdW-DF2 single point on a slab in our DFT code, with a search for lower electronic states, 3 runs (96 to 101 atoms): 51 to 1,028 s each on 16 vCPUs (AMD EPYC, Intel Xeon).", "r²SCAN+rVV10 single point on a slab in our DFT code, with a search for lower electronic states, 2 runs (96 to 101 atoms): 311 to 514 s each on 16 vCPUs (AMD EPYC, Intel Xeon).", "optB88-vdW single point on a slab in our DFT code, with a search for lower electronic states, 2 runs (96 to 101 atoms): 78 to 167 s each on 16 vCPUs (AMD EPYC, Intel Xeon).", "RPBE single point on a slab in our DFT code, with a search for lower electronic states, 2 runs (96 to 101 atoms): 153 to 253 s each on 16 vCPUs (Intel Xeon).", "searches for saddles and their ends with a learned potential, and not DFT (101 atoms): 52 s on one shared H100.", "rev-vdW-DF2 force constants of an adsorbate by finite differences in our DFT code (101 atoms): 938 s on 16 vCPUs (AMD EPYC)."]}